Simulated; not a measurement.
{"formula": "BaPr2Sc2O7", "space_group": "P4_2/mnm", "property": "point defect", "of": {"defect": "Ba vacancy"}, "method": {"name": "HSE06 supercell at one k-point, with the atoms held where r²SCAN left them after a search in PBEsol, and corrected for its size", "program": "VASP 6.6.1, with our DFT code for the band gap and the permittivities, and pydefect 0.10.1 for the correction", "known_error": "This sort of defect wasn't checked systematically, but donors' levels deeper than 0.1 eV were 0.3 eV from measured ones on average, and anion vacancies' 0.5 eV; it binds localised holes less deeply than our study in r²SCAN, by up to 2 eV in the widest gaps."}, "notes": ["At a charge of 0 or above, the vacancy's holes can bond the anions around it in many ways. So further starting structures brought those anions together, or moved one towards the empty site. The most promising new structures, if any, were also relaxed in r²SCAN, and count where it finds them clearly lower. A still lower one isn't ruled out. A real Pr ion may take a hole itself, and turn tetravalent, so a state or level that has holes on other atoms may not be real.", "Only the nearest neighbours are listed, so longer bonds may be left out.", "The remaining notes are on the crystal's structure and ground state.", "Pr is calculated as trivalent, with its 4f electrons held in the core, so their moment and levels are left out. Its PAW file is pslibrary's, regenerated with an added f projector that was set by agreement with VASP.", "Pr's filled 4f level can really lie above the anions' bands, and narrow the gap greatly.", "The gap in r²SCAN is usually too narrow, unless a real 4f level lies inside it."], "caution": "Some of these results are doubtful; see the notes after them.", "values": {"host_band_gap_eV": 5.18, "stable_charges": [0, -1, -2], "further_charges_may_be_stable": true, "transition_levels": [{"charges": "0/-1", "above_valence_band_eV": null, "below_conduction_band_eV": null}, {"charges": "-1/-2", "above_valence_band_eV": 0.8, "below_conduction_band_eV": 4.37}]}, "structure": {"cell": {"a": 5.812, "c": 20.51}, "sites": [["Ba", "4f", 0.2408, 0.2408, 0], ["Pr", "8j", 0.2278, 0.2278, 0.1836], ["Sc", "8j", 0.2436, 0.2436, 0.3996], ["O", "4e", 0, 0, 0.0939], ["O", "4e", 0, 0, 0.3736], ["O", "4g", 0.283, 0.717, 0], ["O", "8h", 0, 0.5, 0.1116], ["O", "8j", 0.3087, 0.3087, 0.2918]], "relaxed_in": "r²SCAN", "starting_structure": "a calculated one from the Materials Project"}, "ground_state": {"method": "r²SCAN", "program": "our DFT code", "energy_above_hull_meV_per_atom": 0, "magnetic_order_without_4f_moments": "none"}, "notes_on_the_results": {"notes": ["Charges from +2 to −2 were calculated, in a supercell of 192 atoms whose images lie 11.6 Å apart. There, at one mean-value k-point, away from Γ, VASP relaxed 35 defect structures with PBEsol, and then, with r²SCAN, the best at each charge that the defect held. A relaxation stops, often at its first step in the second functional, once it is predicted to gain under 4 meV more in the first or 8 meV in the second, and that gain is counted. One that runs out of steps may have up to 50 meV left. The size correction (after Kumagai and Oba) uses a static permittivity of 21.", "VASP then ran HSE06 on six of the defect's structures and on the perfect cell, with the atoms held. Those are the states that were stable in r²SCAN or might become so, and the hybrid hasn't tested any other charge. The valence-band top is the perfect cell's highest level, moved by r²SCAN's step from its k-point to the true top, and the gap of 5.2 eV is HSE06's by our DFT code. The 4f electrons of Pr are held in the core, so any band edge, level or trapping that they would bring is left out.", "A carrier that is widely spread in r²SCAN isn't shown to be localised in the hybrid. In so small a cell its exchange with itself and the size correction then make its level too deep, so that isn't settled. In our tests such acceptors came out 0.15 to 0.35 eV deeper than measured.", "A charge of +1 isn't counted, since its last carriers may belong to the host, and stay near the defect only in so small a cell. But it may be a real state of the defect.", "As the Fermi level rises through the gap, the defect's charge seems to go from +1 to 0, then −1, then −2. (+1/0) isn't settled, and came out 0.38 eV above the valence-band top and 4.79 eV below the conduction-band bottom. (0/−1) isn't settled, and came out 0.44 eV above the valence-band top and 4.74 eV below the conduction-band bottom. (−1/−2) lies 0.80 eV above the valence-band top and 4.37 eV below the conduction-band bottom.", "Counting from the valence-band top, the study from r²SCAN's energies, in the same gap, has (+2/0) not settled; (0/−1) not settled; (−1/−2) at 1.07 eV. That study's energy at a charge of −1 isn't plain r²SCAN's, whose self-interaction tends to spread a carrier. The trapped hole's energy is taken from its orbital, as calculated in the same structure without that carrier. Not all of that study's levels are settled.", "At a charge of −2, its 12 nearest O (at first 2.76 to 3.36 Å away) move about 0.1 Å outwards. At a charge of −1, with one unpaired electron and 80% of the atoms' spin on one O, its 12 nearest O (at first 2.76 to 3.36 Å away) move about 0.1 Å outwards. At a charge of 0, one O atom nearby moves 1.4 Å towards the site, and then has 1 O at 1.51 Å. At a charge of +1, with one unpaired electron and 45% of the atoms' spin on one O, one O atom nearby moves 1.4 Å towards the site, and then has 1 O at 1.47 Å.", "At a charge of +1, HSE06 leaves a force of 0.9 eV/Å, net of any in the perfect cell, on an atom, so that state might gain up to some tenths of an eV by relaxing. With self-interaction taken out, the study in r²SCAN traps a hole 1.07 eV from the valence-band top, at a charge of −1. Methods can differ by half an eV or more on such a carrier, even on one structure.", "The study in r²SCAN has these doubts, which the hybrid hasn't tested. With the Fermi level at the valence-band top, Pr on Ba's site and a distant vacancy of Pr together cost 2.8 eV less, so there this vacancy may turn into such a pair.", "HSE06 often makes so wide a gap too narrow, by a few tenths of an eV or, in the widest, by over 2 eV, so levels may lie further from one edge or both than is given, and one just inside the true gap may be missed."]}, "run_times": {"this_property": ["Our DFT code, r²SCAN single point (48 atoms, 16 k-points): 26 s on 4 vCPUs (AMD EPYC).", "Our DFT code, HSE06 single point with band energies (48 atoms, 16 k-points, bands at 1 k-point): 3.0 min on 32 vCPUs (Intel Xeon).", "Our DFT code, r²SCAN single point with band energies (48 atoms, 36 k-points, bands at 4 k-points): 16 s on 16 vCPUs (AMD EPYC).", "Our DFT code, r²SCAN DFPT Γ-point phonons, permittivity and Born charges with their ground state (48 atoms, 16 k-points, 16-point k-mesh for the field's response in a reduced basis): 40 min on 16 vCPUs (AMD EPYC).", "pydefect, finite-size charge corrections, 43 runs: 2 to 12 s each on 4 vCPUs, summing to 2.6 min.", "Its runs, timed or not, include those on the perfect crystal, and the semilocal search for the defect's structures."]}}